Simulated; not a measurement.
{"what": "Modifying a surface, as before an etch: O replaced by 2 F, on a rearranged form of fluorinated α-Al₂O₃(1-102), with terminal F and bridging F", "coverage": "3 exchanges in the cell, which is 2.5 per nm², or 3/5 for each (1×1) cell of the unreconstructed face", "series": "The coverage changes, through 1, 2, 3, 4 and 6 in the cell.", "method": "Plane-wave PAW DFT in our DFT code, with a smooth cutoff centred on 570 eV, a Γ-centred 2×2 mesh, a dipole correction, and Gaussian smearing of 0.02 eV, extrapolated to zero. Slabs and gases were relaxed in r²SCAN+rVV10. RPBE, rev-vdW-DF2 and HSE06 are single points on the r²SCAN+rVV10 structures and lattice, and of those only rev-vdW-DF2 has dispersion. The cell keeps the untreated lattice, so a modified layer can be strained. Energies have no zero-point, thermal or spin–orbit terms, and none is a barrier. Each slab's energy had a search for lower electronic states, spin-polarised ones included (a lighter one in HSE06). Each gas is the lowest of a few shapes, in each functional's own lowest spin, which needn't be the measured ground state.", "starting_surface": "Al₆₀F₄₀O₇₀, over 121.7 Å². The slab was cut from the bulk crystal, with 3 layers of five planes, of which the lowest is held. Some of the top layer's O were each exchanged for two F, at places that were sought with the learned potential PET-MAD and ranked in r²SCAN+rVV10. Its back has the same ending, which is held too. All that, and any count in its name, describes the surface as it was first made. A further search with nothing added, on learned potentials and then in DFT, found a rearranged form, which is the start here. Its energy against the first, in eV a cell, is -1.62 in r²SCAN+rVV10, -2.88 in RPBE and -1.61 in rev-vdW-DF2. Back bonds broken: 20 Al–O and 15 Al–F. New ones: none. Atoms other than H, N, O, S and halogens that lie over 1.2 Å from the first places that they best match: 5 Al (up to 1.4 Å). A real surface needn't have this form.", "search": "Basin hopping with short anneals, on the learned potentials PET-MAD-XS and PET-MAD-S (1.6), which have no spin, tried 5,757 structures, with the added atoms on the surface, in its bonds and beneath it. From the lowest, 400 more were tried on another learned potential. The lowest from a search that began on the surface as it was first made was a start and a candidate too. The lowest structures at a neighbouring coverage (after a further search) were also tried here, first on a learned potential. The structure shown was missed by this coverage's own search, and found by a further search from a neighbouring coverage's lowest. The surface's own atoms could move, but none was added or lost beyond the exchange, which fixes only the net composition. A structure didn't count if a molecule had come off, if two like added atoms had bonded, if one lay among the held atoms, or if it stood over 6 Å above the starting top. DFT calculated 26 of them and relaxed 24, with PET-MAD-S choosing the optimiser's steps. The lowest in this cell needn't be the real surface's form, nor one that it can reach.", "known_errors": "This surface's values haven't been checked against measurements. On elemental metals, r²SCAN+rVV10 overbound 14 measured adatoms by a mean 12% of their bonds (0.41 eV), and RPBE erred by 5%. Against nine measured enthalpies of reactions among main-group gases, the bare electronic energies were off by a mean 2% (0.16 eV) in r²SCAN+rVV10, 8% in RPBE, 5% in rev-vdW-DF2 and 2% in HSE06. Against four of tungsten's fluorides, which also lack spin–orbit coupling, r²SCAN+rVV10 overbound by a mean 7% (0.9 eV). Removal energies haven't been checked against measurements, and aren't etch rates. They can jump by several eV between coverages, with how well the hole heals. Of about 1,600 whose remaining atoms another calculation also reached, a fifth were over 10% lower with the rest in its lowest known form. RPBE's removal energies can be far below the others'. In one test each on Si, TiN and HfO₂, relaxing the slabs in RPBE at its own volume raised them by 1, 5 and 19% (up to 0.65 eV), which closed under a fifth of that difference. A second search, twice as hard and from another seed, ended over 0.05 eV a cell above or below the first in 3 of 78 plain overlayers, and in 33 of 76 rebuilt layers. Those 33 differed by a median 3% of the mean reaction energy (0.04 eV), and four by over 10%. On the same structures and one k-point, VASP differed from our DFT code by a mean 0.7% in both 173 reaction energies (0.01 eV) and 100 removal energies (0.03 eV). Lower structures can still have been missed. A rebuilt layer's shift of levels depends on the structure that its search ended in, which all the methods share. In 76 such layers a second search moved it by a mean 22% (0.24 eV) in r²SCAN+rVV10, and by up to 2 eV, with a change of sign. It moved 78 plain overlayers' shifts by a mean 4%, and seven of those by 0.05 to 0.5 eV. ", "lowest_structure_in_r²SCAN+rVV10": "Back bonds broken in the cell, besides those of the atoms that were exchanged: 12 (8 of them to the starting surface's bridging OH, NHₓ or F). Added atoms that lie beneath a neighbour: 0. Atoms other than H, N, O, S and halogens that lie over 1.2 Å from the starting places that they best match: 9 Al (up to 4.4 Å; 3 lifted by over 1.5 Å, and at most 2.4). With so many moved, another matching of the atoms could give far fewer broken and new bonds. New bonds among the surface's own atoms: 15 Al–O and 8 Al–F. These changes count from the rearranged start. Of the back bonds of the surface as it was first made it breaks fewer (10), so some may only undo that rearrangement.", "reaction_energies_eV (negative is downhill)": [{"reaction": "O(surface) + 2 HF(g) → 2 F(surface) + H₂O(g)", "mean_from_the_starting_surface": {"r²SCAN+rVV10": -1.89, "RPBE": -1.3, "rev-vdW-DF2": -1.65, "HSE06": -1.57}, "methods_on_its_sign": "they agree", "mean_from_2_to_3_in_the_cell": {"r²SCAN+rVV10": -1.84, "RPBE": -1.23, "rev-vdW-DF2": -1.52, "HSE06": -1.5}}, {"reaction": "O(surface) + F₂(g) → 2 F(surface) + 1/2 O₂(g)", "mean_from_the_starting_surface": {"r²SCAN+rVV10": -5.03, "RPBE": -4.34, "rev-vdW-DF2": -4.64, "HSE06": -4.76}, "methods_on_its_sign": "they agree"}], "taking_off_an_atom": {"about": "The energy to take one atom of the surface into the gas, alone or with ligands from within 5 Å. PET-MAD-S ranked up to 12 unlike atoms that have enough within that reach, mostly with only their own and the nearest others, and DFT relaxed what the easiest of those left behind. That had no further search, so each value is an upper bound on its reaction's energy in this cell. A lone atom was taken from a modified site. Bonds and moves are net changes, since a like atom can drop into the hole. Only these products were tried.", "from_this_surface": [{"leaves_as": "AlF₃(g)", "its_unpaired_electrons_in_r²SCAN+rVV10": 0, "energy_eV": {"r²SCAN+rVV10": 3.84, "RPBE": 2.08, "rev-vdW-DF2": 3.17, "HSE06": 3.03}, "methods_on_the_sign": "they agree", "bonds_cut": {"Al–F": 4}, "its_ligands": "It had 3 of its 3 ligands already.", "atoms_tried": 3, "largest_move_of_the_rest_Å": 1.09}]}, "the_modified_layer": {"about": "All in r²SCAN+rVV10, as means over each group. For the surface's own atoms, two numbers are the values before and after the modification. Bonds are judged by distance. A back bond joins two of the starting surface's atoms, other than H and terminal groups, and counts as broken once it's 25% longer or another atom has gone into it. ICOHP (more negative for a stronger covalent bond, and not a bond energy) and the bond order ICOBI come from our DFT code's own, still provisional projection, and compare only between bonds of the same elements. Bader's charges are left out where their basins are in doubt. Löwdin's depend on the projection, and show only trends. The starting surface already has atoms like the added ones, so which count as added, here and in the structure, goes only by matching their places, and differs from the net change. That also counts any contact that has only slipped across our limit for a bond, with hardly a move.", "added_atoms": [{"atoms": "4 F, bonded to 2 Al", "height_over_those_Å": 0.57, "Bader_charge_e": -0.89, "Löwdin_charge_e": -0.46, "F–Al": {"length_Å": 1.818, "range_Å": [1.77, 1.87], "ICOHP_eV": -5.22, "ICOBI": 0.38}}, {"atoms": "2 F, bonded to 1 Al", "height_over_those_Å": 1.38, "Bader_charge_e": -0.86, "Löwdin_charge_e": -0.53, "F–Al": {"length_Å": 1.629, "ICOHP_eV": -7.93, "ICOBI": 0.67}}], "net_change_in_the_count_of_F_atoms, by_their_bonds_to_atoms_other_than_H": {"F with 2": 1, "F with 3": 5}, "lowest_and_highest_added_atom_over_the_starting_top_Å": [-2.84, 2.6], "mean_distance_to_the_nearest_like_added_atom_Å": {"F": 2.89}, "the_surface's_atoms": [{"atoms": "4 Al, bonded to 1 F of the added atoms", "rise_Å": -0.21, "Bader_charge_e": [2.6, 2.62], "change_of_Löwdin_charge_e": -0.02, "back_bonds_an_atom": {"before": 4.5, "kept": 3.5, "broken": 0.5, "lost_in_the_exchange": 0.5, "new": {"F": 0.8, "O": 0.5}}, "kept_back_bonds": {"to": "F, O", "length_Å": [1.841, 1.88], "ICOHP_eV": [-5.42, -4.96], "ICOBI": [0.474, 0.416]}}, {"atoms": "1 Al, bonded to 2 F of the added atoms", "rise_Å": 0.17, "Bader_charge_e": [2.59, 2.63], "change_of_Löwdin_charge_e": 0.03, "back_bonds_an_atom": {"before": 4.0, "kept": 3.0, "lost_in_the_exchange": 1.0, "new": {"F": 1.0}}, "kept_back_bonds": {"to": "O", "length_Å": [1.771, 1.894], "ICOHP_eV": [-5.99, -4.87], "ICOBI": [0.53, 0.413]}}, {"atoms": "2 lifted Al, bonded to 2 F of the added atoms", "rise_Å": 2.14, "Bader_charge_e": [2.62, 2.64], "change_of_Löwdin_charge_e": 0.12, "back_bonds_an_atom": {"before": 4.5, "kept": 2.0, "broken": 1.5, "lost_in_the_exchange": 1.0, "new": {"F": 0.5}}, "kept_back_bonds": {"to": "F", "length_Å": [1.823, 1.836], "ICOHP_eV": [-5.02, -4.75], "ICOBI": [0.381, 0.358]}}], "broken_back_bonds_in_the_cell": 12}, "levels_eV": {"about": "The edges are the highest filled and lowest empty levels on the mesh, from the vacuum over the top face. The whole slab's are often states of its untreated back, so the upper half's take only levels with a third or more of their weight above about the starting slab's middle, and can jump by 1 eV or more as a level crosses that share. They are a thin slab's, which may be surface states, and aren't the bulk's ionisation energy or electron affinity.", "edges": {"r²SCAN+rVV10": {"before": {"whole_slab": [-7.8, -2.03], "upper_half": [-8.48, -2.03]}, "after": {"whole_slab": [-8.67, -2.76], "upper_half": [-9.19, -2.76]}}, "HSE06": {"before": {"whole_slab": [-8.93, -1.86], "upper_half": [-9.41, -1.86]}, "after": {"whole_slab": [-9.81, -2.63], "upper_half": [-10.12, -2.63]}}}, "rise_of_the_vacuum_level_over_the_held_atoms'_potential": {"r²SCAN+rVV10": 0.86, "RPBE": 0.84, "rev-vdW-DF2": 0.83, "HSE06": 0.88}}, "other_structures": {"others_that_r²SCAN+rVV10_relaxed_to_within_0.01_to_0.2_eV_a_cell": 0, "some_with_other_sites_or_bonds (which needn't be the next lowest)": [{"r²SCAN+rVV10_energy_above_this_one_eV_a_cell": 0.24, "added_atoms": "3 F bonded to 1 Al; 3 F bonded to 2 Al. Broken bonds of the surface's own: 12. New ones: 25."}, {"r²SCAN+rVV10_energy_above_this_one_eV_a_cell": 0.78, "added_atoms": "4 F bonded to 2 Al; 2 F bonded to 1 Al. Broken bonds of the surface's own: 12. New ones: 22."}, {"r²SCAN+rVV10_energy_above_this_one_eV_a_cell": 0.85, "added_atoms": "4 F bonded to 1 Al; 2 F bonded to 2 Al. Broken bonds of the surface's own: 10. New ones: 21."}]}, "structure": {"about": "Relaxed in r²SCAN+rVV10, in Cartesian Å, and without its 90 deepest atoms.", "cell": [[10.798, 0.0, 0.0], [0.674, 11.272, 0.0], [0.0, 0.0, 31.0]], "added": ["F 1.60 7.30 16.72", "F 9.58 10.77 16.21", "F 1.03 9.49 15.23", "F 6.32 0.01 12.37", "F 7.09 6.32 11.30", "F 6.47 3.80 11.28"], "others": ["F 1.01 3.47 16.22", "Al 0.87 7.68 15.31", "F 11.00 5.91 15.07", "F 9.99 8.18 15.01", "Al 10.13 10.02 14.87", "Al 0.67 4.28 14.86", "F 1.84 7.52 13.85", "F 10.41 3.37 13.84", "F 4.31 9.30 13.82", "F 3.79 0.99 13.79", "F 8.72 9.91 13.78", "F 1.99 4.55 13.77", "F 10.86 11.25 13.76", "F 2.30 11.07 12.48", "F 8.49 2.00 12.44", "F 6.56 8.76 12.43", "F 11.22 9.12 12.43", "F 4.58 7.06 12.42", "F 2.18 2.38 12.39", "F 10.91 6.50 12.38", "F 8.72 4.55 12.38", "F 4.07 4.11 12.36", "Al 4.69 8.87 12.27", "Al 3.24 0.86 12.25", "Al 8.13 9.96 12.10", "Al 9.82 3.19 12.08", "Al 1.54 7.64 12.06", "Al 11.30 11.19 12.03", "Al 2.36 4.39 12.00", "O 10.69 1.62 11.51", "O 2.94 8.65 11.48", "O 2.35 6.10 11.48", "O 0.56 4.10 11.47", "O 4.64 10.61 11.46", "O 9.59 10.89 11.44", "O 8.79 8.43 11.42", "F 4.60 1.83 11.37", "Al 7.91 4.77 10.73", "Al 3.90 6.82 10.71", "Al 4.74 3.66 10.71", "Al 8.57 1.32 10.69", "Al 7.11 7.98 10.69", "Al 11.03 5.78 10.67", "Al 5.53 0.14 10.67", "Al 10.24 9.06 10.63", "Al 2.85 10.24 10.62", "Al 1.30 2.37 10.62", "O 1.00 10.37 10.39", "O 2.35 0.88 10.37", "O 5.24 8.13 10.36", "O 0.62 7.67 10.35", "O 8.97 3.16 10.35", "O 2.77 3.59 10.34", "O 7.20 9.92 10.31", "O 6.88 1.29 10.24", "O 9.35 5.80 10.22", "O 4.77 5.38 10.21", "O 9.44 0.98 9.03", "O 1.09 5.49 9.02", "O 3.13 7.31 9.02", "O 4.83 0.53 8.99", "O 0.66 2.80 8.99", "O 5.26 3.21 8.99", "O 3.52 9.99 8.98", "O 9.71 9.57 8.97", "O 7.28 5.04 8.97", "O 7.71 7.74 8.97", "Al 4.61 8.52 8.65", "Al 11.19 10.80 8.64", "Al 1.33 7.39 8.64", "Al 9.64 2.89 8.64", "Al 2.18 4.05 8.63", "Al 3.05 0.64 8.63", "Al 7.88 9.66 8.62", "Al 6.33 1.77 8.61", "Al 8.77 6.26 8.60", "Al 5.48 5.15 8.59"]}, "beyond_DFT": {"method": "The RPA is exact exchange and the random-phase approximation's correlation on PBEsol's orbitals, in our DFT code, as single points without spin on the r²SCAN+rVV10 structures, and rSE adds renormalised single excitations. The slabs have one shifted k-point, or 2×2 where that needed a large correction, and 10 Å or more of vacuum, and the response a cutoff of 200 eV, with our DFT code's own corrections for the mesh and that cutoff. A 2×2 mesh moved three such energies by at most 2%, and six with large corrections by 1 to 22% (about 0.02 eV at most). 400 eV moved three on Si(100) by about 1%. These values haven't been checked against measurements.", "k_mesh": "1×1", "reaction": "O(surface) + 2 HF(g) → 2 F(surface) + H₂O(g)", "mean_from_the_starting_surface_eV": {"RPA": -1.67, "RPA+rSE": -1.89}}, "run_times": ["r²SCAN+rVV10 relaxation of the starting surface in our DFT code, with other functionals' single points, 2 runs (170 atoms): 555 to 664 s each on 16 vCPUs (AMD EPYC).", "r²SCAN+rVV10 relaxations of a gas in our DFT code, with other functionals' single points, 5 runs (2 to 4 atoms): 85 to 1,851 s each on 8 vCPUs (AMD EPYC).", "relaxations with the treatment undone, on the learned potential PET-MAD-S (1.6): 190 s on 16 vCPUs (AMD EPYC 9755).", "HSE06 single points in our DFT code, from r²SCAN+rVV10's states, 2 runs (170 to 173 atoms): 44 to 88 s each on one H100.", "basin hopping on the learned potentials PET-MAD-XS and PET-MAD-S (1.6), 7 runs (173 atoms): 3,098 to 9,476 s each on 16 vCPUs (AMD EPYC, Intel Xeon).", "random changes to structures, with no calculation, 2 runs: 12 to 13 s each on 4 vCPUs (AMD EPYC, Intel Xeon).", "relaxations with a learned potential, and not DFT, 5 runs (173 atoms): 4 to 39 s each on one shared H100.", "r²SCAN+rVV10 relaxations of a coverage's candidates in our DFT code, with other functionals' single points, 2 runs (173 atoms): 1,770 to 7,687 s each on 16 vCPUs (AMD EPYC 9755, Intel Xeon).", "r²SCAN+rVV10 relaxations of the surfaces that products leave behind, in our DFT code, with other functionals' single points (169 atoms): 1,181 s on 16 vCPUs (AMD EPYC 9755).", "the RPA on PBEsol's orbitals, in our DFT code, 3 runs (3 to 173 atoms): 14 to 82 s each on one H100.", "the RPA on PBEsol's orbitals, in our DFT code (2 atoms): 10 s on one H200."]}